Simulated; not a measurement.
{"formula": "HfPt2Ga2", "space_group": "Pmmn", "property": "optical response and colour of a metal", "method": {"name": "r²SCAN", "program": "dft", "known_error": "In our tests on 21 metals, its reflectance near 633 nm missed the measured one by 4 percentage points in the median, but by 19 to 28 in copper, TiN and AuAl₂, and in an earlier test by 38 in VN."}, "notes": ["The spectrum is that of independent particles, without local fields or spin–orbit coupling. The free electrons' damping isn't calculated, but taken as 0.1 eV. The transitions between bands are smeared by 0.1 eV, and their lifetimes, which would smooth peaks and dips, are left out.", "A reflectance is a flat surface's at normal incidence, and the colour is that of its mirror reflection in daylight. They and ε are means over polarisations. The film is free-standing and has that mean ε, and the sunlight is AM1.5G. The sphere is far smaller than the wavelength, and a value for a range is a mean over photon energy.", "The lowest plasmon is taken as the first energy at which ε₁ rises through zero with an ε₂ under 2, or under 5 if that zero is sharp. The strongest peak of energy loss can lie far higher. Over 8 eV ε₁ often grazes zero, so the plasmon can be many eV wide, and another zero could have counted. Its energy hasn't been tested against measurement."], "values": {"unscreened_plasma_energy_of_free_electrons_eV": 4.2, "least_unscreened_plasma_energy_over_polarisations_eV": 2.61, "polarisation_of_plasmon_and_onset": "along b", "lowest_plasmon_eV": 14.88, "interband_onset_eV": null, "reflectance_percent": {"450 nm": 49, "550 nm": 51, "633 nm": 49, "650 nm": 49}, "permittivity_at_633_nm": {"ε1": 4.1, "ε2": 19}, "interband_ε2": {"0.5 eV": 28, "0.75 eV": 33, "1 eV": 35, "1.25 eV": 27, "1.5 eV": 25, "2 eV": 19, "3 eV": 11, "5 eV": 9.9}, "colour_CIELAB": {"L*": 76, "a*": -2, "b*": 2, "C*": 3}, "sunlight_absorbed_by_an_opaque_piece_percent": 44, "daylight_through_a_10_nm_film_percent": 22, "width_of_hyperbolic_range_eV": 0.0, "absorption_of_a_small_sphere_in_water_um2_per_um3": {"400 to 700 nm": 15, "700 to 1350 nm": 5.3}, "mean_interband_ε2_from_800_to_2500_nm": 30}, "structure": {"origin_choice": 2, "cell": {"a": 4.343, "b": 4.38, "c": 9.388}, "sites": [["Hf", "2a", 0.25, 0.25, 0.1878], ["Pt", "2b", 0.25, 0.75, 0.0301], ["Pt", "2b", 0.25, 0.75, 0.6487], ["Ga", "2a", 0.25, 0.25, 0.5121], ["Ga", "2a", 0.25, 0.25, 0.8177]], "relaxed_in": "r²SCAN", "starting_structure": "a calculated one from the Alexandria database"}, "ground_state": {"method": "r²SCAN", "program": "dft", "energy_above_hull_meV_per_atom": 90, "magnetic_order": "none"}, "notes_on_the_results": {"notes": ["The free electrons' plasma energy is 4.20 eV (4.7 along a, 4.9 along b and 2.6 along c). The plasmon is given for light polarised along b, where the crystal conducts best. That polarisation's ε₁ first rises through zero at 1.86 eV, but with an ε₂ of 12 that is too damped to count as a plasmon. The lowest zero that is sharp, or has little loss, is the plasmon at 14.88 eV.", "Up to 8 eV, the mean ε₂ of the transitions between bands has local peaks of 36 at 0.9 eV and 13 at 3.6 eV. For light polarised along b, the ε₂ of the transitions between bands is already over 1 at 0.3 eV, the lowest energy that is looked at, so no onset is given. A clear window, in which it stays under 1 just above the plasmon, is looked for only where the plasmon lies under 5 eV.", "At 633 nm, by axis, ε is 0.20 + 13i along a, 1.9 + 13i along b and 10 + 31i along c. Depending on the polarisation, it reflects 46% along a, 43% along b and 57% along c, a contrast of 13 points by the unrounded values.", "The absorption of a small sphere of it in water has no strong, clear peak between 0.5 and 5 eV, but rises to 52 μm² per μm³ by 5 eV. The sphere's plasmon needs ε₁ near −3.5 and a small ε₂.", "From 2.19 eV to 4.05 eV, ε₁ is negative for one polarisation and positive for another, and that is the widest of several such stretches. But to count as hyperbolic it has to be larger in size than ε₂ in both, and no such range is 0.05 eV wide. Within that stretch it comes nearest at 2.96 eV, where ε is 0.74 + 12i along a, 4.6 + 8.6i along b and −6.2 + 14i along c."]}, "run_times": {"this_property": ["r²SCAN single point with independent-particle optics (10 atoms, 360 k-points, 180-point k-mesh for the optics, 173 bands, k·p interpolation between the k-points): 3.6 min on 4 vCPUs (Intel Xeon)."]}}